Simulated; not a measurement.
{"formula": "LuGeTe3", "space_group": "P-31m", "property": "electric field gradients and quadrupole couplings", "method": {"name": "r²SCAN+rVV10", "program": "dft", "known_error": "In our tests on 74 crystals, 83 quadrupole couplings of various elements lay typically 10% from the measured ones, and within 25% four times in five, though small ones can be far off."}, "notes": ["The gradients are for atoms at rest. Vzz is the tensor's principal value of largest size. A coupling is the size of eQVzz/h, for the isotope's tabulated quadrupole moment Q (Stone, IAEA, INDC(NDS)-0833, 2021).", "Spin–orbit coupling is left out, which can move the gradients at and beside Lu and Te. In our tests it moved some heavy elements' by next to nothing, and Bi's in Bi₂Se₃ by over half.", "The remaining notes are on the crystal's structure and ground state.", "Without spin–orbit coupling, a narrow gap in r²SCAN+rVV10 of a compound of Sb, Te, Hg or Tl can be too wide as well as too narrow.", "With spin–orbit coupling a gap in r²SCAN+rVV10 is usually too narrow, so it needn't be nearer the real one than the gap without."], "values": {"sites": {"Lu": {"Vzz_1e21_V_per_m2": -4.93, "asymmetry": 0.0, "isotope": "175Lu", "quadrupole_coupling_size_MHz": 416, "highest_NQR_line_MHz": 89.1}, "Ge": {"Vzz_1e21_V_per_m2": -4.87, "asymmetry": 0.0, "Vzz_axis": "along c (towards a neighbouring Ge)", "isotope": "73Ge", "quadrupole_coupling_size_MHz": 23.1, "highest_NQR_line_MHz": 3.85}, "Te": {"Vzz_1e21_V_per_m2": 47.4, "asymmetry": 0.05}}}, "structure": {"cell": {"a": 7.215, "c": 7.241}, "sites": [["Lu", "2c", "1/3", "2/3", 0], ["Ge", "2e", 0, 0, 0.1657], ["Te", "6k", 0.3442, 0, 0.265]], "relaxed_in": "r²SCAN+rVV10", "starting_structure": "a guess, made by putting other elements into another crystal's structure, and relaxing or resizing it with learned potentials"}, "ground_state": {"method": "r²SCAN+rVV10", "program": "dft", "energy_above_hull_meV_per_atom": 0, "magnetic_order": "none"}, "notes_on_the_results": {"notes": ["By Löwdin's projections, Ge's p orbital along the axis of Vzz holds 0.87 electrons, and the two across it 0.82 each on average. These counts move charge from anions to cations, so they compare only between sites with like neighbours, and to about 0.03 electron. In our tests an imbalance of under 0.2 electron followed the gradient poorly."]}, "run_times": {"this_property": ["r²SCAN+rVV10 single point with electric field gradients (10 atoms, 5×5×5 k-mesh): 27 s on 4 vCPUs (Intel Xeon).", "r²SCAN+rVV10 single point (10 atoms, 5×5×5 k-mesh): 27 s on 4 vCPUs (Intel Xeon).", "Together these used 3.6 vCPU-minutes."]}}